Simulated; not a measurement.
{"formula": "FrSb2S4", "space_group": "P-1", "property": "spin–orbit splittings at the band edges", "method": {"name": "r²SCAN with spin–orbit coupling", "program": "dft", "known_error": "In our tests on 11 semiconductors with no atom heavier than tellurium, r²SCAN's split-off energies were typically 5% under the measured ones (in Carrier and Wei, arXiv:cond-mat/0403409), while its gaps are usually too narrow, and its spin splittings have had only one test against measurement (Sakano et al., arXiv:1205.3005)."}, "notes": ["The bands, and so the gap, were made self-consistent with spin–orbit coupling, with no atom moved.", "The crystal has an inversion, which with time reversal keeps every level twofold, so no band's spins are split.", "Coordinates of k are in the reciprocal axes of the conventional cell.", "The remaining notes are on the crystal's structure and ground state.", "Nearly all the compounds of Fr from which the hull is built are copies of like elements' compounds, so a missing competing phase is likelier than usual.", "The gap in r²SCAN+rVV10 is typically 20 to 30% too narrow, by our tests."], "structure": {"cell": {"a": 6.469, "b": 6.76, "c": 9.688, "alpha": 80.33, "beta": 88.97, "gamma": 75.28}, "sites": [["Fr", "2i", 0.1772, 0.1643, 0.0684], ["Sb", "2i", 0.1602, 0.1839, 0.5457], ["Sb", "2i", 0.4149, 0.5941, 0.6759], ["S", "2i", 0.0875, 0.475, 0.7129], ["S", "2i", 0.2041, 0.8411, 0.4108], ["S", "2i", 0.3119, 0.9265, 0.7618], ["S", "2i", 0.4131, 0.5767, 0.0761]], "relaxed_in": "r²SCAN+rVV10", "starting_structure": "a guess, made by putting other elements into another crystal's structure, with its cell estimated from like compounds, by learned potentials and a fit to DFT's volumes"}, "values": {"r²SCAN_gap_without_the_coupling_eV": 1.49, "r²SCAN_gap_with_the_coupling_eV": 1.48, "valence_top_at": "zone-boundary point k = (0, 0, 0.5)", "conduction_bottom_at": "zone-boundary point k = (0.5, 0.5, 0)", "valence_spin_splitting_meV": 0, "valence_spin_splitting_coefficient_α_eV_Å": 0, "conduction_spin_splitting_meV": 0, "conduction_spin_splitting_coefficient_α_eV_Å": 0}, "ground_state": {"method": "r²SCAN+rVV10", "program": "dft", "energy_above_hull_meV_per_atom": 0, "magnetic_order": "none"}, "notes_on_the_results": {"notes": ["Without the coupling, neither edge is a threefold level that lies clear of the other bands, so no split-off energy is given."]}, "run_times": {"this_property": ["r²SCAN single point (14 atoms, 24 k-points): 23 s on 4 vCPUs (Intel Xeon).", "r²SCAN single point (14 atoms, 100 k-points): 26 s on 16 vCPUs (Intel Xeon).", "r²SCAN single point with band energies, 2 runs (14 atoms, 24 k-points): 7 s (bands at 44 k-points) and 11 s (bands at 114 k-points) on 16 vCPUs (AMD EPYC).", "r²SCAN single point with band energies, 2 runs (14 atoms, 24 k-points, bands at 15 k-points): 32 s each on 4 vCPUs (Intel Xeon).", "r²SCAN+SOC single point with band energies (14 atoms, 24 k-points, with a search for the band edges over many further k-points): 16 min on 16 vCPUs (Intel Xeon).", "Together these used 4.4 vCPU-hours."]}}